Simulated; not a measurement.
{"formula": "Hf5Ru4Cu", "space_group": "P4/mmm", "property": "Bader charges", "method": {"name": "r²SCAN, with Bader's analysis of the density", "program": "our DFT code", "known_error": "In our tests on over 100 crystals, our DFT code's and VASP's mean charges of an element differed by 0.01 e in the median, and by about 0.3 e at most, in perchlorates, where our DFT code's match a calculation with all the electrons."}, "notes": ["Sites are numbered by element in the order of the structure's list, and are given only where an element's atoms differ by 0.05 e or more.", "A Bader charge is not an oxidation state: in a salt it's usually smaller, and in an alloy it also counts how the atoms share the space.", "Our own script averages the atoms' charges, and gives any maximum of the density on a bond between two like atoms of a non-metal or metalloid to those atoms.", "Electrons between the atoms, as in an electride, count as an atom's unless the density has a maximum there.", "The values leave out spin–orbit coupling."], "structure": {"cell": {"a": 3.217, "c": 16.294}, "sites": [["Hf", "1a", 0, 0, 0], ["Hf", "2g", 0, 0, 0.1992], ["Hf", "2g", 0, 0, 0.3991], ["Ru", "2h", 0.5, 0.5, 0.0996], ["Ru", "2h", 0.5, 0.5, 0.2994], ["Cu", "1d", 0.5, 0.5, 0.5]], "relaxed_in": "r²SCAN", "starting_structure": "a calculated one from the Alexandria database"}, "values": {"mean_charges_e": {"Hf": 1.54, "Ru": -1.62, "Cu": -1.22}, "charges_of_unlike_sites_e": {"Hf1": 1.57, "Hf2": 1.57, "Hf3": 1.5, "Ru1": -1.59, "Ru2": -1.66}, "mean_basin_volumes_Å3": {"Hf": 13.3, "Ru": 21.1, "Cu": 17.9}}, "ground_state": {"method": "r²SCAN", "program": "our DFT code", "energy_above_hull_meV_per_atom": 20, "magnetic_order": "none"}, "run_times": {"this_property": ["Our DFT code, r²SCAN single point with Bader charges (10 atoms, 484 k-points): 65 s on 4 vCPUs (Intel Xeon)."]}}